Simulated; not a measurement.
{"formula": "NaSrPaO4", "space_group": "Imma", "property": "Bader charges", "method": {"name": "r²SCAN, with Bader's analysis of the density", "program": "our DFT code", "known_error": "In our tests on over 100 crystals, our DFT code's and VASP's mean charges of an element differed by 0.01 e in the median, and by about 0.3 e at most, in perchlorates, where our DFT code's match a calculation with all the electrons."}, "notes": ["A Bader charge is not an oxidation state: in a salt it's usually smaller, and in an alloy it also counts how the atoms share the space.", "Our own script averages the atoms' charges, and gives any maximum of the density on a bond between two like atoms of a non-metal or metalloid to those atoms.", "The values leave out spin–orbit coupling.", "The remaining notes are on the crystal's structure and ground state.", "Few compounds of Pa have been made, so a missing competing phase is likelier than usual.", "Where empty 5f levels set the gap, that in r²SCAN can be far narrower than a hybrid functional's, and we haven't tested it against measurement.", "With spin–orbit coupling a gap in r²SCAN is usually too narrow, so it needn't be nearer the real one than the gap without."], "values": {"mean_charges_e": {"Na": 0.9, "Sr": 1.59, "Pa": 2.87, "O": -1.34}, "mean_basin_volumes_Å3": {"Na": 11.1, "Sr": 17.7, "Pa": 16.7, "O": 20.1}}, "structure": {"cell": {"a": 7.135, "b": 7.158, "c": 10.124}, "sites": [["Na", "4e", 0, 0.25, 0.5957], ["Sr", "4a", 0, 0, 0], ["Pa", "4c", 0.25, 0.25, 0.25], ["O", "8h", 0, 0.0556, 0.2454], ["O", "8i", 0.2347, 0.25, 0.0444]], "relaxed_in": "r²SCAN", "starting_structure": "a calculated one from the Alexandria database"}, "ground_state": {"method": "r²SCAN", "program": "our DFT code", "energy_above_hull_meV_per_atom": 93, "magnetic_order": "none"}, "notes_on_the_results": {"notes": ["The basins leave out 3% of the cell, where the density is under 0.001 electrons per bohr³."]}, "run_times": {"this_property": ["Our DFT code, r²SCAN single point with Bader charges (14 atoms, 144 k-points): 55 s on 4 vCPUs (Intel Xeon)."]}}